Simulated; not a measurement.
{"series": "CH3OH* → CH3* + OH* on Rh(211)", "what_changes": "the layer that covers the face", "about": "These values are gathered from the members' own records, and the series may have further members that aren't given here. A pair of members is compared in the methods that have both. The methods disagree on it if two put it in opposite orders, each by more than any stated margin, and it's otherwise too close to tell if one is within that margin. Signs are counted likewise. A percentage is null where the mean size is within the margin. Agreement between methods doesn't show that they're right.", "quantities": [{"quantity": "the top above the free molecule, in eV", "methods_and_checks": ["Plane-wave PAW DFT. rev-vdW-DF2 made the structures and vibrations, from starts that learned potentials proposed, and r²SCAN+rVV10, optB88-vdW and RPBE are single points on those structures. optB88-vdW is close kin to rev-vdW-DF2, so their agreement shows little. RPBE has no dispersion, so it binds large fragments too weakly, to the slab and to each other. A star marks what is adsorbed. Energies are electronic, with no zero-point energy unless they say so. PET-MAD ran with D3 dispersion. A covered cell keeps its whole layer, and no barrier to getting through that is counted. Against 15 barriers of small molecules on Ru, Rh, Ir and NiAl, derived from measurements (three are those of functionals that match molecular beams, one of them RPBE), the mean absolute error was 0.41 eV (46% of the mean size) in rev-vdW-DF2, 0.50 (55%) in r²SCAN+rVV10, 0.35 (39%) in optB88-vdW and 0.16 (18%) in RPBE. On average rev-vdW-DF2 put the 7 from the gas 0.56 eV (77%) too low, the 5 splittings on the surface 0.29 eV (31%) too low and the 3 recombinations 0.28 eV (22%) too high. In rev-vdW-DF2, 29 differences between them of over 0.2 eV (0.87 on average) were 58% off, and 86% had the right sign. So rev-vdW-DF2 missed our pass mark (0.2 eV and 25%, with differences under 50% off and 85% right in sign). RPBE met it. Trends between faces are barely tested. No measured case had a halogen, a precursor or a large ligand, or was on Mo or a silicide. That check is of clean faces. Among spectators only two values were checked, water's binding among O on Ru and CO's barrier to burning among O on Rh (with 0.44 of a layer, against the measured 0.5), and the mean absolute error was 0.18 eV (20% of the mean size) in rev-vdW-DF2, 0.33 (37%) in r²SCAN+rVV10, 0.18 (21%) in optB88-vdW and 0.27 (30%) in RPBE. These are too few for a pass."], "members": [{"member": "none", "rev-vdW-DF2": 0.55, "r²SCAN+rVV10": 0.47, "optB88-vdW": 0.48, "RPBE": 1.39}, {"member": "(Cp)*, 3 in the cell, or 1.7 a nm² (Cp is cyclopentadienyl, C5H5)", "note": "Its own record lists doubts. ", "rev-vdW-DF2": 0.91, "r²SCAN+rVV10": 0.79, "optB88-vdW": 0.89, "RPBE": 2.03}, {"member": "(EtCp)*, 3 in the cell, or 1.7 a nm² (EtCp is ethylcyclopentadienyl, C7H9)", "note": "Its own record lists doubts.", "rev-vdW-DF2": 0.77, "r²SCAN+rVV10": 0.73, "optB88-vdW": 0.68, "RPBE": 1.69}, {"member": "(MeCp)*, 3 in the cell, or 1.7 a nm² (MeCp is methylcyclopentadienyl, C6H7)", "note": "Its own record lists doubts. ", "rev-vdW-DF2": 0.77, "r²SCAN+rVV10": 0.69, "optB88-vdW": 0.71, "RPBE": 1.65}, {"member": "acac*, 3 in the cell, or 1.7 a nm² (acac is acetylacetonate, C5H7O2)", "rev-vdW-DF2": 0.56, "r²SCAN+rVV10": 0.46, "optB88-vdW": 0.52, "RPBE": 1.42}, {"member": "hfac*, 3 in the cell, or 1.7 a nm² (hfac is hexafluoroacetylacetonate, C5HO2F6)", "note": "Its own record lists doubts. ", "rev-vdW-DF2": 0.26, "r²SCAN+rVV10": 0.15, "optB88-vdW": 0.19, "RPBE": 1.09}, {"member": "CH2CHCH2*, 3 in the cell, or 2.8 a nm²", "rev-vdW-DF2": 1.12, "r²SCAN+rVV10": 1.06, "optB88-vdW": 1.02, "RPBE": 2.16}, {"member": "Cl*, 6 in the cell, or 5.6 a nm²", "rev-vdW-DF2": 1.14, "r²SCAN+rVV10": 1.0, "optB88-vdW": 1.12, "RPBE": 2.21}, {"member": "CO*, 10 in the cell, or 9.4 a nm²", "note": "Its own record lists doubts.", "rev-vdW-DF2": 1.2, "r²SCAN+rVV10": 1.01, "optB88-vdW": 1.27, "RPBE": 2.76}], "agreement": {"margin": 0.05, "all methods but RPBE": {"on_each_member's_sign": {"agree": 9, "disagree": 0}, "on_each_pair's_order": {"agree": 31, "disagree": 1, "too_close_to_tell": 4}}, "all methods": {"on_each_member's_sign": {"agree": 9, "disagree": 0}, "on_each_pair's_order": {"agree": 31, "disagree": 1, "too_close_to_tell": 4}}, "r²SCAN+rVV10 against rev-vdW-DF2": {"on_each_member's_sign": {"agree": 9, "disagree": 0}, "on_each_pair's_order": {"agree": 31, "disagree": 0, "too_close_to_tell": 5}, "mean_difference": -0.102, "mean_absolute_difference_as_percent_of_the_mean_size": 12.6, "mean_absolute_difference_in_changes_between_members_as_percent_of_their_mean_size": 14.0}, "optB88-vdW against rev-vdW-DF2": {"on_each_member's_sign": {"agree": 9, "disagree": 0}, "on_each_pair's_order": {"agree": 33, "disagree": 0, "too_close_to_tell": 3}, "mean_difference": -0.0444, "mean_absolute_difference_as_percent_of_the_mean_size": 7.4, "mean_absolute_difference_in_changes_between_members_as_percent_of_their_mean_size": 15.0}, "RPBE against rev-vdW-DF2": {"on_each_member's_sign": {"agree": 9, "disagree": 0}, "on_each_pair's_order": {"agree": 33, "disagree": 0, "too_close_to_tell": 3}, "mean_difference": 1.01, "mean_absolute_difference_as_percent_of_the_mean_size": 125.3, "mean_absolute_difference_in_changes_between_members_as_percent_of_their_mean_size": 63.9}}}]}